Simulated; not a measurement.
{"formula": "TiV2Ga3", "space_group": "Cmmm", "property": "relaxed structure and formation energy", "method": {"name": "r²SCAN", "program": "dft", "known_error": "On magnetic metals in our tests, it missed measured formation enthalpies by 0.08 eV per atom and volumes by 2% on average. Its competing phases and elements may have used any of our builds. Put on one zero, their energies agreed within 0.13 meV per atom in nine of ten, but about one magnetic run in fifty ended in another state."}, "notes": ["A learned potential took the relaxation's first steps, and DFT finished it. No distortion of lower symmetry was looked for, except any that an order of spins or orbitals brings, so the crystal may be unstable against one.", "The hull is built from a list of measured and predicted phases of these elements, in the same method. Most of those were relaxed by a learned potential and then loosely by DFT, which in a few left the potential's cell as it was.", "In our tests the cohesive energies of 22 transition metals missed by 0.4 eV per atom on average, and a compound carries its elements' errors in proportion.", "The states at the Fermi level are averaged over about 0.1 eV.", "A label such as Ga1 counts that element's sites, in the structure's order.", "The formation energy is relative to ω-Ti (lower in r²SCAN than its usual form), bcc V and α-Ga.", "Our list of phases has no other structure of this formula, so none was compared.", "r²SCAN's large moments on V made several metals' volumes over 5% too large in our tests."], "caution": "Some of these results are doubtful; see the notes after them.", "structure": {"cell": {"a": 3.891, "b": 11.53, "c": 3.925}, "sites": [["Ti", "2a", 0, 0, 0], ["V", "4i", 0, 0.3266, 0], ["Ga", "2c", 0.5, 0, 0.5], ["Ga", "4j", 0, 0.1664, 0.5]], "relaxed_in": "r²SCAN", "before_relaxation": {"source": "a calculated one from the Alexandria database", "space_group": "Cmmm", "cell": {"a": 3.814, "b": 11.385, "c": 4.017}, "sites": [["Ti", "2a", 0, 0, 0], ["V", "4i", 0, 0.3268, 0], ["Ga", "2c", 0.5, 0, 0.5], ["Ga", "4j", 0, 0.1679, 0.5]]}}, "values": {"formation_energy_eV_per_atom": -0.389, "energy_above_hull_meV_per_atom": 0, "cohesive_energy_eV_per_atom": 4.15, "band_gap_eV": 0.0, "states_at_fermi_level_per_eV_per_atom": 0.41, "unenhanced_sommerfeld_coefficient_mJ_per_K2_per_mol_of_atoms": 0.97, "density_g_per_cm3": 6.77, "volume_Å3_per_atom": 14.67, "magnetic_order": "antiferromagnetic", "kind_of_order_is_decided_in_this_method": true, "net_moment_μB_per_formula_unit": 0.0, "dimensions_of_bonding": 3, "is_polar": false, "nearest_neighbours_Å": {"V–V": 2.63, "V–Ga": 2.69, "Ga–Ga": 2.73, "Ti–Ga": 2.74}, "neighbours": {"Ti": "8 Ga (4 at 2.74 and 4 at 2.76 Å) and 4 V at 2.79 Å [cuboctahedron]", "V": "2 V at 2.63 Å, 8 Ga (2 at 2.69, 4 at 2.76 and 2 at 2.80 Å) and 2 Ti at 2.79 Å [cuboctahedron]", "Ga1": "4 Ga at 2.73 Å, 4 Ti at 2.76 Å and 4 V at 2.80 Å [cuboctahedron]", "Ga2": "6 V (2 at 2.69 and 4 at 2.76 Å), 4 Ga (2 at 2.73 and 2 at 2.74 Å) and 2 Ti at 2.74 Å [cuboctahedron]"}, "shortest_distances_of_other_pairs_Å": {"Ti–Ti": 3.89}, "lowest_mixture_of_other_formulas": [{"formula": "TiGa2", "space_group": "I4_1/amd", "share_of_atoms": 0.5, "formation_energy_eV_per_atom": -0.483, "structure_is_from": "the Materials Project"}, {"formula": "V3Ga", "space_group": "Fm-3m", "share_of_atoms": 0.333, "formation_energy_eV_per_atom": -0.278, "structure_is_from": "our own calculations"}, {"formula": "VGa", "space_group": "P4/mmm", "share_of_atoms": 0.167, "formation_energy_eV_per_atom": -0.301, "structure_is_by_analogy": true}], "energy_above_that_mixture_meV_per_atom": -5}, "notes_on_the_results": {"notes": ["Only some starts reach its moments, and DFT often gives such a metal moments that the real one lacks, so this one's may not be real."]}, "run_times": {"relaxation_and_ground_state": ["The learned potential PET-OMat, first guess at the structure, which DFT may not use (6 atoms): 9 s on 4 vCPUs (AMD EPYC).", "r²SCAN single point, 24 runs: from 7 s (6 atoms, 540 k-points, light settings) to 28 s (12 atoms, 200 k-points, spin-polarised, light settings) on 4 vCPUs (AMD EPYC), summing to 6.2 min.", "r²SCAN single point, 7 runs (12 atoms, spin-polarised): from 8 s (320 k-points, light settings) to 17 s (540 k-points) on 16 vCPUs (AMD EPYC), summing to 93 s.", "r²SCAN relaxation, 2 runs (6 atoms, 480 k-points): 16 s (5 steps) and 18 s (6 steps) on 4 vCPUs (AMD EPYC).", "r²SCAN relaxation (12 atoms, 288 k-points, spin-polarised, 6 steps): 16 s on 16 vCPUs (AMD EPYC).", "r²SCAN single point with band energies (12 atoms, 540 k-points, bands at 192 k-points, spin-polarised): 31 s on 16 vCPUs (AMD EPYC).", "Together these used 65 vCPU-minutes."]}}